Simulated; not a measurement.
{"property": "formation energy and charge levels of a defect in a 2D semiconductor or insulator", "host": "monolayer PtSe₂ (1T)", "formula": "PtSe2", "defect": "an adatom of As", "symbol": "As_ad", "series": ["Adatoms on monolayer PtSe₂, with what is put in changing", "Monolayers with As as an adatom, with the host changing"], "method": "Plane-wave PAW DFT in our DFT code, on a free-standing monolayer that repeats only in its plane, with no symmetry and no vibrations. r²SCAN+rVV10 made 115 rough relaxations in a cell of 36 sites at one k-point, from different sites, remade bonds, random moves and net spins, and from the lowest neutral shapes among 120 relaxations in a learned potential. The search had no starts from the learned potential PET-MAD. In 3,051 other cases its starts gave a neutral form over 0.1 eV (4% of a typical gap) below the other first starts' in 1.0%, and such a form of another defect in 2.4%. That test covered only neutral states. r²SCAN+rVV10 relaxed the lowest few at each charge in the main cell of 75 sites at Γ, and HSE06, which has no dispersion here, relaxed the lowest few of those, and each charge's shape at the next. r²SCAN+rVV10 also tried HSE06's lowest. rev-vdW-DF2 relaxed only r²SCAN+rVV10's lowest, or failing that HSE06's. Each of these three functionals has its own lattice, which is held. Forces were brought under 0.025 eV/Å. The charges from −2 to +2 were tried. The screened hybrid is a single point on HSE06's structure. It is r²SCAN with a share of exact exchange that follows the sheet's calculated screening, from 6% at short range to 100% at long range. Spin–orbit coupling is only in the values that name it, which are single points with any moment along the normal. Each listed charge's lowest state in the main cell was tested by our DFT code's search for lower electronic states. A charged cell is corrected to a lone defect by our own form of the dielectric-slab correction (after Komsa and others, Phys. Rev. X 4, 031044), with r²SCAN+rVV10's static polarisabilities and the far atoms' potentials.", "lab_check_and_known_error": "This kind missed its lab check for levels, sites and ionisation energies, and passed it for the type of doping. The levels were measured by tunnelling in Mo and W dichalcogenides on substrates, while these sheets are free, and are themselves uncertain by 0.1 to 0.35 eV. With spin–orbit shifts added, HSE06's one-electron levels missed 21 measured depths by 0.30 eV on average (14% of the gap, against a mark of 10%), mostly by being shallower, and ordered 87% of clearly different pairs rightly. Its charge transition levels missed 12 by 0.29 eV (15%), the screened hybrid's by 0.27 (14%), and both ordered only 55% rightly. HSE06 had the measured type of doping in 24 of 26 cases, and the site, shape or spin in 10 of 14, some of them measured on thicker crystals, and two hosts' ionisation energies missed by 3% on average. Before doubtful measurements were set aside those were 25 of 29, 10 of 15 and, for three hosts, 6%. No formation energy was checked against a measurement. In r²SCAN+rVV10, and mostly in Mo and W dichalcogenides, a cell about twice as large moved formation energies and levels by 0.02 eV on average (under 1% of the mean energy or gap), though a shallow carrier's can move by 0.2. In that functional VASP repeated 49 formation energies to 0.02 eV on average (0.7% of their mean size), and 99 levels to under 0.01 eV (0.3% of the gap). In 59 cases from across this kind, a search with three times the starts found an HSE06 state that was over 0.1 eV lower (4% of a typical gap) at 10 of 195 charges, by up to 0.85 eV, though at none in a Mo or W dichalcogenide.", "definitions": "A defect counts as named while its guests stay near their sites and no other atom leaves its own by most of a bond. Other defects of the same atoms, such as swaps, weren't searched in full. Charge transition levels are thermodynamic, between the lowest shapes and spins found at each charge, and include the weakly screened energy of charging a sheet in vacuum. Of the band gaps, only the screened hybrid's and G₀W₀'s have that energy too, so a level just beyond another method's edge (a negative depth) can be inside a free sheet's gap. The screened hybrid's depths can be a few tenths of an eV too large, as its gap is mostly wider than G₀W₀'s and lacks spin–orbit coupling. A substrate or a dielectric would narrow the gap, and make donors and acceptors shallower. A carrier spreads over the cell if its mean weight on the outer half of the atoms is over 60% of that on all. A charge that is only such a carrier isn't counted, and a method that doesn't hold a charge has no value for its levels. A defect that is positive at mid-gap acts as a donor, and one that is negative as an acceptor, while a neutral one may still be a deep trap. There two charges are given where a level lies within 0.1 eV, and a neutral defect's spread carrier counts as given up. The screening length is 2π times the in-plane polarisability. One-electron levels are Kohn–Sham eigenvalues above that method's valence band, aligned by the far atoms with no charge correction. They're among the ten bands on either side of the last filled one, less those that spread over the cell. Without spin or spin–orbit coupling each holds two electrons. HSE06's solid reservoirs have r²SCAN+rVV10's cells, which are scaled to its own minimum unless they hold layers, chains or molecules. In a limit that is rich in one of the host's elements, the monolayer sets the other's, and no further compound is considered. A method in which the monolayer is unstable against its elements has no such limits. Heights count from the bent sheet, and nearest atoms are in Å from the defect's middle, with z along the normal. Moments are Hirshfeld's. A small v is a vacancy.", "notes": ["HSE06 suits metals poorly, so its formation energies that rest on metallic Pt are less sure, though the levels don't rest on that. In HSE06, r²SCAN+rVV10 and rev-vdW-DF2 that metal has a cohesion of about 4.9, 6.1 and 5.9 eV an atom.", "In r²SCAN+rVV10 the level to the charge +2 lies well inside the valence band, and isn't listed.", "At the charge -2, r²SCAN+rVV10 didn't hold a further electron at the defect."], "host_values": {"lattice_constants_Å": {"HSE06": [3.692], "r²SCAN+rVV10": [3.684], "rev-vdW-DF2": [3.719]}, "bonds_in_HSE06_Å": {"Pt–Se": [2.5]}, "band_gap_eV": {"HSE06": 1.98, "screened hybrid": 2.47, "r²SCAN+rVV10": 1.57, "rev-vdW-DF2": 1.3, "r²SCAN+rVV10 with spin–orbit coupling": 1.4, "G₀W₀ from r²SCAN, on HSE06's structure": 2.35}, "valence_band_from_the_vacuum_eV": {"HSE06": -6.13, "screened hybrid": -6.44, "r²SCAN+rVV10": -5.95, "rev-vdW-DF2": -5.86, "r²SCAN+rVV10 with spin–orbit coupling": -5.75}, "static_screening_length_in_r²SCAN+rVV10_Å": 45.9, "formation_energy_eV_per_formula_unit": {"HSE06": -1.55, "r²SCAN+rVV10": -1.06, "rev-vdW-DF2": -0.88}}, "formation_energy_when_neutral_eV": {"caution": "Some of these results are doubtful; see the notes after them.", "from solid As (R-3m)": {"HSE06": 1.46, "r²SCAN+rVV10": 1.44, "rev-vdW-DF2": 1.29}, "notes_on_the_results": {"caution": ["The defect overlaps its images, so this value depends on the cell's size. In r²SCAN+rVV10 it moves by +0.12 eV from Γ to the zone's boundary. In HSE06 the neutral adatom has moved one of the sheet's atoms 1.7 Å off its site, so this isn't a plain adatom's value."]}}, "energy_released_as_the_free_neutral_atom_joins_the_sheet_eV": {"HSE06": 1.28, "r²SCAN+rVV10": 1.63, "rev-vdW-DF2": 1.9}, "charge_with_the_Fermi_level_at_mid_gap": {"HSE06": "-1", "screened hybrid": "0 or -1", "r²SCAN+rVV10": "0 or -1", "rev-vdW-DF2": "0 or -1"}, "charges_stable_within_the_gap": {"HSE06": [1, 0, -1], "screened hybrid": [1, 0, -1]}, "charge_transition_levels": [{"transition": "(+1/0)", "caution": "Some of these results are doubtful; see the notes after them.", "from_the_vacuum_eV": {"HSE06": -5.8, "screened hybrid": -5.85, "r²SCAN+rVV10": -5.82, "rev-vdW-DF2": -5.79, "r²SCAN+rVV10 with spin–orbit coupling": -5.83}, "above_the_valence_band_eV": {"HSE06": 0.33, "screened hybrid": 0.6, "r²SCAN+rVV10": 0.13, "rev-vdW-DF2": 0.07, "r²SCAN+rVV10 with spin–orbit coupling": -0.08}, "below_the_conduction_band_eV": {"HSE06": 1.65, "screened hybrid": 1.88, "r²SCAN+rVV10": 1.44, "rev-vdW-DF2": 1.23, "r²SCAN+rVV10 with spin–orbit coupling": 1.47}, "notes_on_the_results": {"caution": ["In HSE06 the neutral adatom has moved one of the sheet's atoms 1.7 Å off its site, so this level may join two forms."]}}, {"transition": "(0/-1)", "caution": "Some of these results are doubtful; see the notes after them.", "from_the_vacuum_eV": {"HSE06": -5.26, "screened hybrid": -5.27, "r²SCAN+rVV10": -5.23, "rev-vdW-DF2": -5.23, "r²SCAN+rVV10 with spin–orbit coupling": -5.22}, "above_the_valence_band_eV": {"HSE06": 0.88, "screened hybrid": 1.18, "r²SCAN+rVV10": 0.72, "rev-vdW-DF2": 0.63, "r²SCAN+rVV10 with spin–orbit coupling": 0.54}, "below_the_conduction_band_eV": {"HSE06": 1.1, "screened hybrid": 1.3, "r²SCAN+rVV10": 0.85, "rev-vdW-DF2": 0.68, "r²SCAN+rVV10 with spin–orbit coupling": 0.86}, "notes_on_the_results": {"caution": ["In HSE06 the neutral adatom has moved one of the sheet's atoms 1.7 Å off its site, so this isn't a plain adatom's value."]}}], "agreement_of_the_methods": "HSE06, r²SCAN+rVV10 and rev-vdW-DF2 agree on the sign of the formation energy from the elements, and span 0.17 eV, or 12% of the largest. HSE06, screened hybrid, r²SCAN+rVV10 and rev-vdW-DF2 agree on its charge at mid-gap, though a level lies close to there. From the vacuum, the 4 functionals' (+1/0) levels span 0.06 eV, or 3% of HSE06's gap. From the vacuum, the 4 functionals' (0/-1) levels span 0.04 eV, or 2% of HSE06's gap.", "states": [{"charge": 1, "method": "HSE06", "net_spin_μB": 0, "structure": "One As lies 0.98 Å beyond the sheet's outer plane of atoms, in a hollow, with 1 Pt at 2.41 Å and 2 Se at 2.41 and 2.46 Å. Of the host's atoms, these have drawn apart: Pt–Se from 2.50 to 3.63 Å. The sheet bends by 0.2 Å across the cell.", "Bader_charges_e": ["As +0.52"], "one_electron_levels_in_the_gap_eV": {"HSE06": ["1.28: empty, 54% on Se, 33% on Pt, 13% on As"], "r²SCAN+rVV10 with spin–orbit coupling": ["0.67 (×2): empty", "1.35 (×2): empty"]}, "charge_correction_eV": 0.76, "nearest_atoms": ["As 0.00 0.00 2.44", "Se 2.05 -1.15 1.94", "Pt -0.76 0.30 0.17", "Se -0.32 2.36 1.81", "Se -2.62 -0.86 1.36", "Se 1.33 1.14 -0.96"], "next_states_found": [{"higher_by_eV": {"HSE06": 0.38}, "net_spin_μB": 2, "structure": "One As lies 1.17 Å beyond the sheet's outer plane of atoms, bridging two atoms, with 2 Se at 2.34 and 2.86 Å and 1 Pt at 2.49 Å. Of the host's atoms, these have drawn apart: Pt–Se from 2.50 to 3.41 Å. The sheet bends by 0.2 Å across the cell."}]}, {"charge": 0, "method": "HSE06", "net_spin_μB": 1, "structure": "One Se lies 1.23 Å outwards and 1.23 Å sideways from a site of Se, with 1 As at 2.26 Å and 1 Pt at 2.52 Å. From it, that site's other neighbours are 2 Pt at 3.94 Å. One As lies 0.25 Å outwards and 0.79 Å sideways from a site of Se, with 1 Se at 2.26 Å and 2 Pt at 2.44 Å. The sheet bends by 0.2 Å across the cell.", "largest_moments_μB": ["As 0.39", "Se 0.08", "Se 0.06", "Se 0.06", "Se 0.06", "Pt 0.05"], "Bader_charges_e": ["Se -0.28", "As +0.49"], "one_electron_levels_in_the_gap_eV": {"HSE06": ["0.13: up, filled, 65% on Se, 19% on Pt, 17% on As", "0.93: down, empty, 47% on Se, 29% on As, 24% on Pt"], "r²SCAN+rVV10 with spin–orbit coupling": ["0.33: empty"]}, "nearest_atoms": ["Se 0.00 -1.01 2.74", "As 0.00 1.01 1.72", "Pt 1.87 1.37 0.21", "Pt -1.88 1.37 0.21", "Pt 0.00 -2.08 0.45", "Se -1.73 -0.85 -0.89", "Se 1.73 -0.85 -0.89", "Se 1.95 -3.17 1.53", "Se -1.95 -3.17 1.53", "Se 0.00 2.35 -1.14", "Se 1.89 3.57 1.39", "Se -1.90 3.57 1.38", "Se -3.73 0.26 1.48", "Se 3.73 0.26 1.47"], "next_states_found": [{"higher_by_eV": {"HSE06": 0.03}, "net_spin_μB": 1, "structure": "One As lies 1.07 Å beyond the sheet's outer plane of atoms, bridging two atoms, with 1 Se at 2.34 Å and 1 Pt at 2.42 Å. Of the host's atoms, these have drawn apart: Pt–Se from 2.50 to 3.58 Å. The sheet bends by 0.2 Å across the cell."}, {"higher_by_eV": {"HSE06": 0.08}, "net_spin_μB": 1, "structure": "One Se lies 1.09 Å outwards and 1.14 Å sideways from a site of Se, with 1 As at 2.27 Å and 1 Pt at 2.47 Å. From it, that site's other neighbours are 2 Pt at 3.70 and 3.82 Å. One As lies 0.48 Å outwards and 1.03 Å sideways from a site of Se, with 1 Se at 2.27 Å and 2 Pt at 2.46 and 2.57 Å. The sheet bends by 0.2 Å across the cell."}]}, {"charge": -1, "method": "HSE06", "net_spin_μB": 0, "structure": "One Se lies 1.10 Å outwards and 1.18 Å sideways from a site of Se, with 1 As at 2.29 Å and 1 Pt at 2.46 Å. From it, that site's other neighbours are 2 Pt at 3.81 Å. One As lies 0.39 Å outwards and 0.99 Å sideways from a site of Se, with 1 Se at 2.29 Å and 2 Pt at 2.47 Å. The sheet bends by 0.2 Å across the cell.", "Bader_charges_e": ["Se -0.33", "As +0.42"], "one_electron_levels_in_the_gap_eV": {"HSE06": ["0.29 (×2): filled, 66% on Se, 20% on Pt, 13% on As"], "r²SCAN+rVV10 with spin–orbit coupling": ["0.12 (×2): filled", "0.21 (×2): filled"]}, "charge_correction_eV": 0.76, "nearest_atoms": ["Se 0.00 -1.09 2.61", "As 0.00 1.09 1.86", "Pt 1.84 1.25 0.23", "Pt -1.84 1.25 0.23", "Pt 0.00 -2.24 0.43", "Se -1.71 -0.97 -0.87", "Se 1.71 -0.97 -0.87", "Se 1.90 3.45 1.38", "Se -1.90 3.45 1.38", "Se -1.94 -3.32 1.52", "Se 1.94 -3.32 1.52", "Se 0.00 2.22 -1.12", "Se -3.71 0.14 1.48", "Se 3.71 0.14 1.48", "Pt 0.00 4.42 0.05"]}], "lowest_neutral_shapes_of_the_search": [{"method": "r²SCAN+rVV10, roughly, in the small cell", "above_the_lowest_eV": 0.0, "net_spin_μB": 1, "structure": "One Se lies 1.10 Å outwards and 1.15 Å sideways from a site of Se, with 1 As at 2.27 Å and 1 Pt at 2.49 Å. From it, that site's other neighbours are 2 Pt at 3.79 and 3.81 Å. One As lies 0.43 Å outwards and 1.00 Å sideways from a site of Se, with 1 Se at 2.27 Å and 2 Pt at 2.48 and 2.53 Å."}, {"method": "r²SCAN+rVV10, roughly, in the small cell", "above_the_lowest_eV": 0.01, "net_spin_μB": 1, "structure": "One Se lies 1.21 Å outwards and 1.22 Å sideways from a site of Se, with 1 As at 2.26 Å and 1 Pt at 2.53 Å. From it, that site's other neighbours are 2 Pt at 3.93 and 3.95 Å. One As lies 0.24 Å outwards and 0.81 Å sideways from a site of Se, with 1 Se at 2.26 Å and 2 Pt at 2.43 and 2.45 Å."}, {"method": "r²SCAN+rVV10, roughly, in the small cell", "above_the_lowest_eV": 0.03, "net_spin_μB": 1, "structure": "One As lies 1.08 Å beyond the sheet's outer plane of atoms, bridging two atoms, with 1 Se at 2.34 Å and 1 Pt at 2.41 Å. Of the host's atoms, these have drawn apart: Pt–Se from 2.51 to 3.54 Å."}, {"method": "r²SCAN+rVV10, roughly, in the small cell", "above_the_lowest_eV": 0.73, "net_spin_μB": 1, "structure": "One As lies 2.25 Å beyond the sheet's outer plane of atoms, leaning from its nearest atom, with 1 Se at 2.28 Å."}], "run_times": ["r²SCAN+rVV10 single point in our DFT code (36 atoms): 16 s on 4 vCPUs (AMD EPYC).", "r²SCAN+rVV10 rough relaxations of the search, up to eight in turn, in our DFT code, 21 runs (37 atoms): 48 to 2,612 s each on 4 vCPUs (AMD EPYC 9755).", "relaxations with a learned potential, and not DFT (37 atoms): 5 s on one shared H100.", "r²SCAN+rVV10 single point in our DFT code, 5 runs (75 to 76 atoms): 33 to 151 s each on 16 vCPUs (AMD EPYC, AMD EPYC 9755).", "r²SCAN+rVV10 relaxation in our DFT code, 15 runs (76 atoms): 125 to 522 s each on 16 vCPUs (AMD EPYC 9755).", "HSE06 single point in our DFT code (75 atoms): 15 s on one H200.", "HSE06 relaxation in our DFT code, 9 runs (76 atoms): 12 to 21 s each on one H100.", "HSE06 search for a lower electronic state in our DFT code, 4 runs (76 atoms): 26 to 35 s each on one H100.", "r²SCAN+rVV10 search for a lower electronic state in our DFT code, 4 runs (76 atoms): 368 to 796 s each on 16 vCPUs (AMD EPYC 9755).", "screened hybrid single point in our DFT code (75 atoms): 23 s on one H200.", "screened hybrid single point with a search for a lower electronic state in our DFT code, 3 runs (76 atoms): 42 to 94 s each on one H100.", "rev-vdW-DF2 single point in our DFT code (75 atoms): 21 s on 16 vCPUs (AMD EPYC).", "rev-vdW-DF2 relaxation with a search for a lower electronic state in our DFT code, 3 runs (76 atoms): 79 to 274 s each on 16 vCPUs (AMD EPYC 9755).", "r²SCAN+rVV10 spin–orbit single point in our DFT code (75 atoms): 12 s on one H100.", "r²SCAN+rVV10 spin–orbit single point with a search for a lower electronic state in our DFT code, 3 runs (76 atoms): 22 to 30 s each on one H100."]}